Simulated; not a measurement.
{"formula": "Ba12V4O19", "space_group": "C2/m", "property": "relaxed structure and formation energy", "method": {"name": "r²SCAN+U (U = 1 eV on V)", "program": "dft", "known_error": "On oxides and halides with a U in our tests, it missed measured formation enthalpies by 0.03 eV per atom and volumes by 1% on average. Its competing phases and elements may have used any of our builds. Put on one zero, their energies agreed within 0.13 meV per atom in nine of ten, but about one magnetic run in fifty ended in another state."}, "notes": ["DFT took every step of the relaxation. No distortion of lower symmetry was looked for, except any that an order of spins or orbitals brings, so the crystal may be unstable against one.", "The hull is built from a list of measured and predicted phases of these elements, in the same method. Most of those were relaxed by a learned potential and then loosely by DFT, which in a few left the potential's cell as it was.", "The energies of the metals with a U, and of O₂, F₂ and Cl₂, each have a shift that is fitted to measured formation enthalpies.", "The states at the Fermi level are averaged over about 0.1 eV.", "A label such as Ba1 counts that element's sites, in the structure's order.", "The formation energy is relative to bcc Ba, V's fitted energy and O₂'s fitted energy.", "r²SCAN+U can choose the wrong magnetic order, or give one to a crystal that really has none.", "A U can give moments to a compound with one d electron that really has none, as it does the metal SrVO₃, and VO₂, whose ions really pair."], "caution": "Some of these results are doubtful; see the notes after them.", "structure": {"cell": {"a": 10.255, "b": 11.913, "c": 10.276, "beta": 90.01}, "sites": [["Ba", "4g", 0, 0.2448, 0], ["Ba", "4h", 0, 0.2386, 0.5], ["Ba", "4i", 0.0743, 0, 0.7534], ["Ba", "4i", 0.2428, 0, 0.4269], ["Ba", "4i", 0.2484, 0, 0.0728], ["Ba", "4i", 0.4283, 0, 0.7607], ["V", "8j", 0.2491, 0.2499, 0.2529], ["O", "2a", 0, 0, 0], ["O", "2b", 0, 0.5, 0], ["O", "2c", 0, 0, 0.5], ["O", "8j", 0.1125, 0.1532, 0.2507], ["O", "8j", 0.1135, 0.3456, 0.7379], ["O", "8j", 0.242, 0.3481, 0.3877], ["O", "8j", 0.2507, 0.3435, 0.1137]], "relaxed_in": "r²SCAN+U (U = 1 eV on V)", "before_relaxation": {"source": "a calculated one from the Materials Project", "space_group": "C2/m", "cell": {"a": 10.404, "b": 12.109, "c": 10.431, "beta": 90.08}, "sites": [["Ba", "4g", 0, 0.2459, 0], ["Ba", "4h", 0, 0.2369, 0.5], ["Ba", "4i", 0.074, 0, 0.7544], ["Ba", "4i", 0.2418, 0, 0.427], ["Ba", "4i", 0.2472, 0, 0.0727], ["Ba", "4i", 0.429, 0, 0.7621], ["V", "8j", 0.2492, 0.25, 0.2535], ["O", "2a", 0, 0, 0], ["O", "2b", 0, 0.5, 0], ["O", "2c", 0, 0, 0.5], ["O", "8j", 0.1121, 0.1526, 0.2521], ["O", "8j", 0.1132, 0.3468, 0.7379], ["O", "8j", 0.2433, 0.3492, 0.3884], ["O", "8j", 0.2499, 0.3445, 0.1133]]}}, "values": {"formation_energy_eV_per_atom": -2.862, "energy_above_hull_meV_per_atom": 27, "band_gap_eV": 0.0, "states_at_fermi_level_per_eV_per_atom": 0.3, "unenhanced_sommerfeld_coefficient_mJ_per_K2_per_mol_of_atoms": 0.72, "density_g_per_cm3": 5.7, "volume_Å3_per_atom": 17.94, "magnetic_order": "ferromagnetic", "kind_of_order_is_decided_in_this_method": false, "net_moment_μB_per_formula_unit": 6.0, "dimensions_of_bonding": 3, "is_polar": false, "nearest_neighbours_Å": {"V–O": 1.81, "Ba–O": 2.57}, "neighbours": {"Ba1": "10 O at 2.92 to 3.17 Å", "Ba2": "9 O at 2.84 to 3.07 Å", "Ba3 and Ba5": "8 O at 2.65 to 3.03 Å", "Ba4 and Ba6": "7 O at 2.57 to 2.94 Å", "V": "4 O at 1.81 Å [VO₄ tetrahedron, angles 102 to 115°]", "O1 and O3": "6 Ba at 2.60 to 2.92 Å", "O2": "6 Ba (2 at 2.57, 2 at 2.69 and 2 at 3.04 Å)", "O4, O5, O6 and O7": "1 V at 1.81 Å and 5 Ba at 2.63 to 3.17 Å"}, "shortest_distances_of_other_pairs_Å": {"Ba–V": 3.47, "Ba–Ba": 3.63}, "lowest_mixture_of_other_formulas": [{"formula": "Ba3VO5", "space_group": "P4/ncc", "share_of_atoms": 0.9, "formation_energy_eV_per_atom": -2.941, "structure_is_by_analogy": true}, {"formula": "BaO", "space_group": "Fm-3m", "share_of_atoms": 0.086, "formation_energy_eV_per_atom": -2.833, "structure_is_from": "the Materials Project"}, {"formula": "V", "share_of_atoms": 0.014}], "energy_above_that_mixture_meV_per_atom": 27}, "notes_on_the_results": {"notes": ["Through its 7 to 10 O, each Ba shares faces with 4 to 9 Ba, edges with 0 to 8 Ba and 2 to 4 V, and corners with 5 to 10 Ba and 0 to 2 V. Through its 4 O, V shares edges with 8 Ba, and corners with 4 Ba.", "Started from a learned potential's guess instead, DFT ends with 8 of the 35 atoms over 0.15 Å from the places that are given, by up to 0.15 Å for O. That is 86 meV higher for all 35 atoms together, though on another k-mesh.", "No other structure of this formula was found to lie lower.", "The lowest calculated mixture of competing phases rests on the fitted energy of V, with which that metal's compounds are usually off by 0.1 eV for each of its atoms, and seldom by over 0.3. Alloys and other metal-rich compounds of V are left out in r²SCAN+U, and one of them might lower the mixture.", "The magnetic order is undecided, since the lowest states are too close to rank with confidence.", "Occupations of the d shells' natural orbitals, out of 1 for each spin, with U = 1 eV on V: V, majority 0.98, 0.45, 0.31, 0.30, 0.25 and minority 0.27 × 2, 0.23, 0.19, 0.15.", "The electrons with a U may settle in several states, and this is the lowest that a search found in this cell.", "Its Fermi level lies about 0.2 eV below a gap of about 0.3 eV, with 3 holes between them for every 35 atoms.", "The crystal comes out as a metal with its U, which suits insulators: a U favours moments, and an order of charges or orbitals that would open a gap can be missed."]}, "run_times": {"relaxation_and_ground_state": ["The learned potential PET-OMat, first guess at the structure, which DFT may not use (35 atoms): 12 s on 4 vCPUs (AMD EPYC).", "r²SCAN+U single point, 57 runs: from 13 s (35 atoms, 18 k-points, spin-polarised) to 4.7 min (35 atoms, 192 k-points, spin-polarised) on 16 vCPUs, summing to 60 min.", "r²SCAN+U single point, 4 runs (35 atoms, 8 k-points, spin-polarised, light settings): 21 to 43 s each on 4 vCPUs, summing to 1.8 min.", "r²SCAN+U search for the lowest filling of the orbitals, 4 runs (35 atoms, 4 k-points, spin-polarised, light settings): 30 s to 11 min each on 4 vCPUs, summing to 20 min.", "r²SCAN+U relaxation, 3 runs (35 atoms, spin-polarised): from 58 s (30 k-points, 6 steps) to 89 s (72 k-points, 6 steps) on 16 vCPUs, summing to 3.6 min.", "r²SCAN+U single point with band energies, 3 runs (35 atoms, 192 k-points, spin-polarised): from 85 s (bands at 15 k-points) to 2.8 min (bands at 149 k-points) on 16 vCPUs (AMD EPYC), summing to 5.8 min.", "Together these used 20 vCPU-hours."]}}